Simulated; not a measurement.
{"formula": "Sr2Pt", "space_group": "P-62m", "property": "orbital make-up of the electronic states", "method": {"name": "r²SCAN, with Löwdin's projections of the states", "program": "our DFT code", "known_error": "In our tests on 61 crystals, our DFT code and VASP agreed within 0.05 eV on a centre and 1 point on a share nine times in ten, but another choice of orbitals often changes a share by 10 to 60% of itself, and typically moves a centre by 0.1 eV, or by 0.3 for an early metal's d and 0.7 for a metal's p."}, "notes": ["Our DFT code projects the states on free atoms' orbitals, made orthogonal by Löwdin's method, and our own script averages over energy, so counts and shares are approximate.", "A shell's centre is the mean energy of the middle 80% of its filled states, over all its element's atoms, and its marks are the means around their 10% and 90% points. Its count includes its share of the bonds, so a formally empty shell has one too.", "Energies are from the Fermi level, and states are counted down to −12 eV. A shell may have gaps between its marks, so its centre is a mean and needn't be a level. Weight in a distant band can pull a mark far out, and the centre too.", "Densities of states are of both spins, and are converged to about 5%, except beside narrow peaks and in dips. Those at the Fermi level are averaged over about 0.1 eV, so beside a steep edge they take in its tail.", "The rest of the states lies in shells that aren't named, such as most elements' outer s, or in no orbital, as between the atoms. Most metals' empty p shells aren't projected on, so their neighbours' counts and shares take in part of that weight.", "The empty d shell of Sr is projected on for the shares, and not for the counts.", "The d shell of Sr is wide enough to take in part of the neighbours' states, so its weight at the Fermi level can be too high.", "These states are calculated without spin–orbit coupling, which would split Pt 5d."], "structure": {"cell": {"a": 8.269, "c": 4.695}, "sites": [["Sr", "3f", 0.4111, 0, 0], ["Sr", "3g", 0.7418, 0, 0.5], ["Pt", "1a", 0, 0, 0], ["Pt", "2d", "1/3", "2/3", 0.5]], "relaxed_in": "r²SCAN", "starting_structure": "a calculated one from the Alexandria database"}, "values": {"filled_shells": {"Pt 5d": {"electrons_per_atom": 9.6, "centre_eV": -2.81, "lower_mark_eV": -3.1, "upper_mark_eV": -2.5}}, "states_at_the_fermi_level_per_eV_per_atom": 0.19, "mean_states_per_eV_per_atom_in_ranges_from_the_fermi_level": {"−1.5 to 0 eV": 0.44, "−0.3 to 0 eV": 0.26, "0 to 0.3 eV": 0.31, "0 to 1.5 eV": 0.86}, "shares_at_the_fermi_level_percent": {"Sr 4d": 61, "Pt 5d": 7, "the rest": 32}, "states_at_the_fermi_level_per_eV_per_atom_of_its_element": {"Sr 4d": 0.17, "Pt 5d": 0.04}}, "ground_state": {"method": "r²SCAN", "program": "our DFT code", "energy_above_hull_meV_per_atom": 50, "magnetic_order": "none"}, "notes_on_the_results": {"notes": ["Within 1.5 eV of the Fermi level the density of states, per eV and atom and averaged over about 0.1 eV, is highest (1.19) at +0.75 eV. Within 1.5 eV of the Fermi level it is lowest (0.11) at the lower end of that range.", "The remaining notes are on the crystal's structure and ground state.", "The crystal lies 50 meV per atom above another structure of this formula, one from Alexandria in space group Fm-3m."]}, "run_times": {"this_property": ["Our DFT code, r²SCAN single point with density of states, 2 runs (9 atoms, 200 k-points, 1,134-point k-mesh for the density of states): 39 to 51 s each on 16 vCPUs (Intel Xeon).", "Of these, the runs added for the analysis of the shells (methods run: r²SCAN) used 14 vCPU-minutes.", "Of these, the runs added for the analysis of the Fermi level (methods run: r²SCAN) used 10 vCPU-minutes.", "A calculation may also rest on runs that weren't added for it."]}}